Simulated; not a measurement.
{"formula": "BiMnSbO6", "space_group": "P-31c", "property": "magnetic ground state among collinear orders", "method": {"name": "r²SCAN+U (U = 1.7 eV on Mn)", "program": "dft", "known_error": "On oxides and halides with a U in our tests, it told rightly whether a magnet has a net moment or is an antiferromagnet in 158 of 184, missed measured ordered moments by 0.3 μB on average, and gave an order to 10 of 11 that really have none. Its competing phases and elements may have used one too. Put on one zero, their energies agreed within 0.13 meV per atom in nine of ten, but about one magnetic run in fifty ended in another state."}, "notes": ["The moments are spins alone, and a site's is that within a sphere whose radius is about 0.4 of its atom's shortest bond.", "The values with spin–orbit coupling rest on a further run, with no atom moved and the spins started along c. All the others leave it out.", "In our tests on oxides, the gap in r²SCAN with a U missed measured ones by 0.5 eV on average, and was about as often too wide as too narrow.", "With spin–orbit coupling a gap in r²SCAN+U is usually too narrow, so it needn't be nearer the real one than the gap without.", "The nearest spins form triangles, whose three spins can't all be opposed. So a non-collinear order, which this search leaves out, may be lower."], "caution": "Some of these results are doubtful; see the notes after them.", "structure": {"cell": {"a": 5.138, "c": 9.971}, "sites": [["Bi", "2b", 0, 0, 0], ["Mn", "2c", "1/3", "2/3", 0.25], ["Sb", "2d", "2/3", "1/3", 0.25], ["O", "12i", 0.0112, 0.3765, 0.1426]], "relaxed_in": "r²SCAN+U (U = 1.7 eV on Mn)", "starting_structure": "a guess, made by putting other elements into another crystal's structure, and relaxing or resizing it with learned potentials"}, "values": {"magnetic_order": "antiferromagnetic", "kind_of_order_is_decided_in_this_method": true, "net_moment_μB_per_formula_unit": 0.0, "site_moments_μB": {"Mn": [2.63, -2.63]}, "with_spin_orbit": {"sizes_of_spin_moments_μB": {"Mn": 2.63}}, "without_it_on_the_same_k_points": {"sizes_of_spin_moments_μB": {"Mn": 2.63}}, "list_of_orders": [{"order": "the ground state's order (spins opposed in 2/3 of the Mn–Mn pairs at 5.14 Å and 2/3 at 5.80 Å)", "energy_meV_per_magnetic_atom": -5.3}, {"order": "spins opposed in 2/3 of the Mn–Mn pairs at 5.14 Å and half at 5.80 Å", "energy_meV_per_magnetic_atom": -5.0}, {"order": "spins opposed in 2/3 of the Mn–Mn pairs at 5.14 Å and 1/3 at 5.80 Å", "energy_meV_per_magnetic_atom": -4.8}, {"order": "spins opposed in none of the Mn–Mn pairs at 5.14 Å and all at 5.80 Å", "energy_meV_per_magnetic_atom": -1.0}, {"order": "parallel spins", "energy_meV_per_magnetic_atom": 0}]}, "ground_state": {"method": "r²SCAN+U", "program": "dft", "energy_above_hull_meV_per_atom": 0}, "notes_on_the_results": {"notes": ["By their coarse meshes of k-points, the list's energies can be several meV off.", "Spins are opposed in 2/3 of the Mn–Mn pairs at 5.14 Å and in 2/3 at 5.80 Å. The spins form alternating (110) layers, 2.6 Å apart.", "This is the lowest state found from seven collinear starts. The list's distances and energies, per Mn, are from rougher runs with fewer k-points, on the structure relaxed from parallel spins. With the full k-points, and relaxed only where that promised a gain, this state lies 5.3 meV per Mn below parallel spins. Relaxing this order promised next to no gain, so its structure is the one to which the parallel start relaxed. The list leaves out further states, from −0.5 up.", "The ground state's band edges weren't searched for again with spin–orbit coupling, so its gap with that may be too wide."]}}